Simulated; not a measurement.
{"formula": "Y6NiBr10", "space_group": "P-1", "property": "Bader charges", "method": {"name": "r²SCAN+rVV10, with Bader's analysis of the density", "program": "our DFT code", "known_error": "In our tests on over 100 crystals, our DFT code's and VASP's mean charges of an element differed by 0.01 e in the median, and by about 0.3 e at most, in perchlorates, where our DFT code's match a calculation with all the electrons."}, "notes": ["Sites are numbered by element in the order of the structure's list, and are given only where an element's atoms differ by 0.05 e or more.", "A Bader charge is not an oxidation state: in a salt it's usually smaller, and in an alloy it also counts how the atoms share the space.", "Our own script averages the atoms' charges, and gives any maximum of the density on a bond between two like atoms of a non-metal or metalloid to those atoms."], "caution": "The crystal's structure or ground state is in some doubt; see the notes after the results.", "values": {"mean_charges_e": {"Y": 1.77, "Ni": -2.98, "Br": -0.76}, "charges_of_unlike_sites_e": {"Br1": -0.77, "Br2": -0.76, "Br3": -0.77, "Br4": -0.73, "Br5": -0.8}, "mean_basin_volumes_Å3": {"Y": 16.3, "Ni": 32.4, "Br": 38.0}}, "structure": {"cell": {"a": 7.186, "b": 8.978, "c": 8.983, "alpha": 108.51, "beta": 97.21, "gamma": 105.97}, "sites": [["Y", "2i", 0.0253, 0.6999, 0.9053], ["Y", "2i", 0.1215, 0.0418, 0.7513], ["Y", "2i", 0.3638, 0.1378, 0.1791], ["Ni", "1a", 0, 0, 0], ["Br", "2i", 0.0887, 0.3715, 0.8194], ["Br", "2i", 0.2064, 0.7315, 0.6402], ["Br", "2i", 0.2662, 0.0862, 0.4654], ["Br", "2i", 0.3684, 0.4676, 0.2777], ["Br", "2i", 0.4493, 0.8165, 0.0892]], "relaxed_in": "r²SCAN+rVV10", "starting_structure": "a calculated one from the Materials Project"}, "ground_state": {"method": "r²SCAN+rVV10", "program": "our DFT code", "energy_above_hull_meV_per_atom": 0, "magnetic_order": "none"}, "notes_on_the_results": {"notes": ["The remaining notes are on the crystal's structure and ground state.", "At its size, the gap in r²SCAN+rVV10 is typically 20 to 40% too narrow, by our tests, and can be under half the real one."]}, "run_times": {"this_property": ["Our DFT code, r²SCAN+rVV10 single point with Bader charges (17 atoms, 96 k-points): 31 s on 16 vCPUs (AMD EPYC)."]}}